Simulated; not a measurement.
{"formula": "K3BaAc2O6", "space_group": "C2/m", "property": "relaxed structure and formation energy", "method": {"name": "r²SCAN", "program": "dft", "known_error": "On oxides and halides in our tests, it missed measured formation enthalpies by 0.07 eV per atom and volumes by 1% on average."}, "notes": ["A learned potential took the relaxation's first steps, and DFT finished it. No distortion of lower symmetry was looked for, except any that an order of spins or orbitals brings, so the crystal may be unstable against one.", "The values with spin–orbit coupling rest on a further run, with no atom moved and the spins started along c. All the others leave it out.", "The hull is built from a list of measured and predicted phases of these elements, in the same method. Most of those were relaxed by a learned potential and then loosely by DFT, which in a few left the potential's cell as it was.", "The states at the Fermi level are averaged over about 0.1 eV.", "A label such as K1 counts that element's sites, in the structure's order.", "The formation energy is relative to bcc K, bcc Ba, fcc Ac and O₂ molecules.", "Our list of phases has no other structure of this formula, so none was compared.", "Actinium has no stable isotope, so this crystal is radioactive.", "r²SCAN can give a metal moments that are too large, or that the real one lacks, and can choose the wrong order."], "caution": "Some of these results are doubtful; see the notes after them.", "structure": {"cell": {"a": 6.64, "b": 11.705, "c": 6.623, "beta": 108.57}, "sites": [["K", "2a", 0, 0, 0], ["K", "4g", 0, 0.3358, 0], ["Ba", "2d", 0, 0.5, 0.5], ["Ac", "4h", 0, 0.1646, 0.5], ["O", "4i", 0.2146, 0, 0.7049], ["O", "8j", 0.2515, 0.3235, 0.7055]], "relaxed_in": "r²SCAN", "before_relaxation": {"source": "a calculated one from the Alexandria database", "space_group": "C2/m", "cell": {"a": 6.737, "b": 11.671, "c": 6.78, "beta": 109.44}, "sites": [["K", "2a", 0, 0, 0], ["K", "4g", 0, 0.3334, 0], ["Ba", "2d", 0, 0.5, 0.5], ["Ac", "4h", 0, 0.1665, 0.5], ["O", "4i", 0.2103, 0, 0.7037], ["O", "8j", 0.2469, 0.3211, 0.7017]]}}, "values": {"formation_energy_eV_per_atom": -2.457, "energy_above_hull_meV_per_atom": 49, "cohesive_energy_eV_per_atom": 4.85, "band_gap_eV": 0.0, "states_at_fermi_level_per_eV_per_atom": 0.56, "unenhanced_sommerfeld_coefficient_mJ_per_K2_per_mol_of_atoms": 1.32, "density_g_per_cm3": 5.48, "volume_Å3_per_atom": 20.33, "magnetic_order": "ferromagnetic", "kind_of_order_is_decided_in_this_method": false, "net_moment_μB_per_formula_unit": 1.0, "formation_energy_with_spin_orbit_eV_per_atom": -2.467, "band_gap_with_spin_orbit_eV": 0.0, "states_at_fermi_level_with_spin_orbit_per_eV_per_atom": 0.53, "dimensions_of_bonding": 3, "is_polar": false, "nearest_neighbours_Å": {"Ac–O": 2.45, "Ba–O": 2.66, "K–O": 2.76}, "neighbours": {"K1": "6 O (2 at 2.76 and 4 at 2.96 Å) [KO₆ octahedron, angles 81 to 99°]", "K2": "6 O (2 at 2.82, 2 at 2.95 and 2 at 2.96 Å) [KO₆ octahedron, angles 81 to 99°]", "Ba": "6 O (2 at 2.66 and 4 at 2.73 Å) [BaO₆ octahedron, angles 80 to 100°]", "Ac": "6 O (2 at 2.45, 2 at 2.52 and 2 at 2.58 Å) [AcO₆ octahedron, angles 79 to 96°]", "O1": "2 Ac at 2.52 Å, 1 Ba at 2.66 Å and 3 K (1 at 2.76 and 2 at 2.96 Å)", "O2": "2 Ac at 2.45 and 2.58 Å, 1 Ba at 2.73 Å and 3 K (1 at 2.82, 1 at 2.95 and 1 at 2.96 Å)"}, "shortest_distances_of_other_pairs_Å": {"K–Ba": 3.83, "K–Ac": 3.83, "K–K": 3.84, "Ba–Ac": 3.84, "Ac–Ac": 3.85}, "lowest_mixture_of_other_formulas": [{"formula": "KAcO2", "space_group": "R-3m", "share_of_atoms": 0.667, "formation_energy_eV_per_atom": -2.775, "structure_is_by_analogy": true}, {"formula": "BaO", "space_group": "Fm-3m", "share_of_atoms": 0.167, "formation_energy_eV_per_atom": -2.759, "structure_is_from": "the Materials Project"}, {"formula": "K2O2", "space_group": "Cmce", "share_of_atoms": 0.167, "formation_energy_eV_per_atom": -1.18, "structure_is_from": "the Materials Project"}], "energy_above_that_mixture_meV_per_atom": 49}, "notes_on_the_results": {"notes": ["Through its 6 O, Ba shares edges with 6 Ac. Through its 6 O, Ac shares edges with 3 Ba and 3 Ac. That count leaves out K.", "The magnetic order is undecided, since the lowest states are too close to rank with confidence.", "Its Fermi level lies about 0.3 eV below a gap of about 3.7 eV, with 1 hole between them for every 12 atoms. The crystal's carriers and moments are those of holes in its anions' p bands. A functional without exact exchange spreads such holes too far, and so can a hybrid on the same symmetric structure. A real crystal would probably trap them, on single anions or in bonds between two, and not be a magnetic metal."]}, "run_times": {"relaxation_and_ground_state": ["The learned potential PET-MAD, first guess at the structure, which DFT may not use (12 atoms): 9 s on 4 vCPUs (AMD EPYC).", "r²SCAN single point, 6 runs (12 atoms): from 9 s (80 k-points, light settings) to 4.1 min (80 k-points, spin-polarised, light settings) on 4 vCPUs, summing to 6.1 min.", "r²SCAN single point, 18 runs (spin-polarised): from 12 s (24 atoms, 40 k-points, light settings) to 1.7 min (24 atoms, 240 k-points) on 16 vCPUs, summing to 12 min.", "r²SCAN relaxation (12 atoms, 180 k-points, spin-polarised, 17 steps): 8.6 min on 16 vCPUs (Intel Xeon).", "r²SCAN single point with band energies, 2 runs (12 atoms, 480 k-points, spin-polarised): 97 s (bands at 32 k-points) and 2.2 min (bands at 269 k-points) on 16 vCPUs (Intel Xeon).", "r²SCAN single point with density of states (12 atoms, 80 k-points, 640-point k-mesh for the density of states, spin-polarised): 42 s on 16 vCPUs (Intel Xeon).", "r²SCAN+SOC single point with density of states (12 atoms, 80 k-points, 640-point k-mesh for the density of states): 4.3 min on 16 vCPUs (Intel Xeon).", "Together these used 8.2 vCPU-hours."]}}